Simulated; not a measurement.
{"formula": "Gd2RuOsP2O2", "space_group": "P-4m2", "property": "Mössbauer parameters", "of": {"nucleus": "155Gd"}, "method": {"name": "r²SCAN", "program": "dft", "known_error": "In our tests its isomer shifts missed 17 measured ones by 0.02 mm/s on average, of a range of 0.7."}, "notes": ["The parameters are for atoms at rest. Velocities are for the γ ray of 86.5 keV. The coupling is eQVzz, for the ground level's tabulated quadrupole moment Q of +1270 mb (Stone, IAEA, INDC(NDS)-0833, 2021).", "The isomer shift is against a source in SmPd₃, from the density at the nucleus by a straight line that is fitted to the measured shifts of 17 sites. Thirteen of those sites are in closely related silicides, and none is in an oxide. In our tests on three metals, Vzz was 0.4 to 1.6 times the measured one.", "Spin–orbit coupling is left out, which can move the gradients at and beside Gd and Os. In our tests it moved some heavy elements' by next to nothing, and Bi's in Bi₂Se₃ by over half.", "The gradients are those of the magnetic state, whose order, uneven filling of the orbitals or slight distortion can give a site a gradient or an asymmetry that the structure's symmetry forbids.", "The remaining notes are on the crystal's structure and ground state.", "r²SCAN can choose the wrong magnetic order in a metal."], "structure": {"cell": {"a": 3.986, "c": 8.051}, "sites": [["Gd", "2g", 0, 0.5, 0.3625], ["Ru", "1a", 0, 0, 0], ["Os", "1b", 0.5, 0.5, 0], ["P", "2g", 0, 0.5, 0.8516], ["O", "1c", 0.5, 0.5, 0.5], ["O", "1d", 0, 0, 0.5]], "relaxed_in": "r²SCAN", "starting_structure": "a calculated one from the Open Quantum Materials Database"}, "values": {"sites": {"Gd": {"isomer_shift_mm_per_s": 0.53, "quadrupole_coupling_mm_per_s": 4.22, "Vzz_1e21_V_per_m2": 9.59, "asymmetry": 0.05, "Vzz_axis": "along c"}}}, "ground_state": {"method": "r²SCAN", "program": "dft", "energy_above_hull_meV_per_atom": 0, "magnetic_order": "antiferromagnetic"}, "notes_on_the_results": {"notes": ["No hyperfine field is given, since in our tests at Eu and Gd its contact part was 3 to 8 times the whole measured field."]}, "run_times": {"this_property": ["r²SCAN single point with electric field gradients, 2 runs (8 atoms, spin-polarised): 2.5 min (1,440 k-points) and 2.7 min (3,072 k-points) on 16 vCPUs (Intel Xeon)."]}}